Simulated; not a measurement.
{"film": "amorphous InGaZnO₄ (cooled at 3 K/ps)", "defect": "one added H", "method": "Plane-wave PAW DFT in VASP 6.6.1, with the potentials In_d, Ga_d_GW, Zn, O and H, at 450 eV, in a periodic amorphous cell of about 72 metal atoms, made self-consistent at the one k-point (¼, ¼, ¼). Each run begins with a rough one in PBEsol, which in a charged cell gives a BRMIX warning, as it starts from neutral atoms. Every run is a single point at a structure that r²SCAN relaxed in our DFT code, in a cell that a learned potential had quenched. A defect's structure is a minimum from a search about one site. It needn't be the lowest there, nor its charge the stable one. The cell has one defect for about 100 O, and a uniform background cancels any charge. Its O are matched to the perfect film's by the least movement, which also names any vacant site, and a distance from the defect is from the nearest of that site and its H. r²SCAN and LAK are meta-GGAs, and HSE06 is a screened hybrid. A quadrupole coupling, as NMR sees it, is C_Q = eQV_zz/h, where V_zz is the largest principal value in size of the electric field gradient at the nucleus, with the atoms at rest and no spin. η is that tensor's asymmetry, from 0 to 1, and near 1 the sign of C_Q means little. Q is 2.85783 for ²H, −25.58 for ¹⁷O, 772 for ¹¹⁵In, 107 for ⁷¹Ga and 122 for ⁶⁷Zn, in mb (Pyykkö, Mol. Phys. 116, 1328, 2018), the last good to 8%. The cores are frozen, so their polarisation is left out. The atoms described are any H, any hydroxyl's O, the nearest metal to any H on metal and, where electrons are trapped, the nearby metal or pair of metals whose spheres gain most s electrons in r²SCAN. Beside an H, those must also match the metals that hold the electrons in our DFT code. If that leaves no O or no metal, the most changed one is added, which is that within 4 Å whose 1s level the defect moves most, up or down. In, Ga and Zn count as bonded to O within 2.65, 2.35 and 2.5 Å, and to H within 2.45, 2.2 and 2.25, and H to O within 1.3.", "film's_making": "The film is modelled by 8 cubic, periodic and stoichiometric cells of 168 atoms, with no surface and no hydrogen of their own. A learned potential cooled each from a melt, at 3 K/ps from 1,900 to 700 K, at no pressure. r²SCAN relaxed the cells to zero pressure, though a cube keeps a shear stress of about 1 GPa, and aged them: it put a vacancy (neutral, and +2) or a proton at each O, or a hydride beside each metal atom, relaxed, undid that and relaxed again, and kept any form that was over 0.04 eV lower with no O–O or metal–metal bond. A wider search can still find lower ones. A sputtered or ALD film isn't made so, and its structure may differ.", "known_errors": "Against PySCF's r²SCAN with all electrons in 11 small molecules, the gradients at In, Ga and Zn were on average 10 to 12% too small with the usual potentials, and 2 to 4% with semicore ones, which free the next s and p shells. With either they were about 4% too small at O, and 3% too large at H. In four cells of amorphous InGaZnO₄, semicore potentials raised In's by 10%, Ga's by 9% and Zn's by 4%. No value here is corrected for that. In five defects' cells with the usual potentials, a cutoff of 600 eV or four k-points moved an element's in r²SCAN by under 1% on average. No larger cell was tried, and no second code has repeated a film.", "lab_check": "Against seven measured couplings of Zn, Ga and O in crystalline oxides and hydroxides, r²SCAN's median miss was 20%, which misses our bar of 15%, LAK's 20% and HSE06's 18%. r²SCAN's were 20 to 26% too small at three Ga, 43% at the one Zn, and up to 17% too large at three O. With semicore potentials, which we tried afterwards, its median miss was 18%. We found none at In or H, or in a film.", "series": "Quadrupole couplings: added H atoms in amorphous InGaZnO₄ (cooled at 3 K/ps)", "cell": {"name": "cell 3, site 111", "atoms_with_no_defect": "In24 Ga24 Zn24 O96", "side_Å": 12.85, "film's_density_g/cm³": 5.88}, "charge": "+1", "hydrogen_is": "a hydroxyl", "atoms_within_4_Å_of_the_defect_or_described_below,_by_their_numbers_in_this_cell,_xyz_in_Å": "H 168: 0.00 0.00 0.00; O 124: 0.68 0.72 0.00; O 144: -0.96 -1.39 -0.42; Zn 48: 2.00 -0.15 -1.25; Zn 51: -0.35 -2.19 1.21; In 10: -0.79 2.38 -0.72; O 76: -0.96 1.07 -2.44; Ga 44: 1.34 2.05 1.58; In 17: -2.91 -0.46 -0.34; O 117: -2.56 1.55 -0.05; In 5: -0.28 -2.45 -2.17; O 137: 0.41 1.28 3.02; O 153: 0.08 3.31 0.95; O 73: 1.41 -1.37 -2.83; O 72: -1.09 -1.61 2.91; O 157: 3.13 -1.56 -0.55; O 143: 1.38 -2.91 1.55; Ga 43: -1.02 0.20 3.46; O 83: 2.83 2.21 0.45; O 104: 2.40 1.22 -2.62; Zn 63: 2.36 2.73 -1.29; Ga 24: -2.01 0.00 -3.44", "about_this_form": ["The film doesn't go back once this defect is undone, so its changes include a lasting rearrangement."], "nuclei": [{"nucleus": "²H of atom 168", "is": "a hydroxyl's H", "neighbours_(and_how_many_O_each_metal_has)": "nearest O at 0.991 and 1.74 Å; its O has Zn at 2.02 Å (4 O), Ga at 2.16 Å (5 O), In at 2.32 Å (6 O)", "C_Q_MHz": {"r²SCAN": 0.218, "LAK": 0.217, "HSE06": 0.219}, "η": {"r²SCAN": 0.05, "LAK": 0.06, "HSE06": 0.05}}, {"nucleus": "¹⁷O of atom 124", "is": "a hydroxyl's O", "neighbours_(and_how_many_O_each_metal_has)": "Zn at 2.02 Å (4 O), Ga at 2.16 Å (5 O), In at 2.32 Å (6 O); H at 0.991 Å", "from_the_defect_Å": 0.99, "in_the_perfect_film": "Ga at 2.00 Å (5 O), Zn at 2.00 Å (4 O), Zn at 2.06 Å (4 O), In at 2.36 Å (6 O)", "moved_from_there_Å": 0.36, "in_the_perfect_film_in_r²SCAN": {"C_Q_MHz": 2.36, "η": 0.46}, "C_Q_MHz": {"r²SCAN": -4.5, "LAK": -4.7, "HSE06": -4.59}, "η": {"r²SCAN": 0.73, "LAK": 0.65, "HSE06": 0.73}}, {"nucleus": "⁶⁷Zn of atom 51", "is": "the most changed metal within 4 Å", "neighbours": "O at 1.90, 1.92, 1.95 and 2.12 Å; nearest metal Zn at 2.82 Å", "from_the_defect_Å": 2.53, "in_the_perfect_film": "O at 1.94, 1.99, 2.02 and 2.06 Å; nearest metal Zn at 3.07 Å", "moved_from_there_Å": 1.03, "in_the_perfect_film_in_r²SCAN": {"C_Q_MHz": -15.0, "η": 0.46}, "C_Q_MHz": {"r²SCAN": 26.1, "LAK": 26.7, "HSE06": 26.8}, "η": {"r²SCAN": 0.49, "LAK": 0.48, "HSE06": 0.51}}], "other_atoms_within_4_Å": {"columns": "the atom (and its neighbours), its distance from the defect in Å, C_Q in MHz in the perfect film in r²SCAN, the same here in r²SCAN, LAK and HSE06, and η here in r²SCAN", "rows": ["O 144 (In2Zn) 1.74 5.79 4.43 4.23 4.59 0.23", "Zn 48 (4 O) 2.36 25.7 24.8 25.2 24.9 0.65", "In 10 (6 O) 2.61 276 202 203 214 0.86", "O 76 (InGaZn) 2.83 -4.99 -4.85 -4.57 -5.07 0.78", "Ga 44 (5 O) 2.91 -16.4 -21.6 -21.8 -22.4 0.70", "In 17 (5 O) 2.97 175 201 198 210 0.71", "O 117 (In3) 3.00 3.37 3.31 3.05 3.53 0.93", "In 5 (6 O) 3.29 -98 130 128 133 0.45", "O 137 (Ga2Zn) 3.30 4.70 5.10 4.81 5.27 0.75", "O 153 (InGaZn) 3.44 4.28 4.11 3.79 4.28 0.26", "O 73 (In3Zn) 3.45 3.52 3.23 3.02 3.41 0.41", "O 72 (InGaZn2) 3.50 3.70 4.04 3.89 4.16 0.40", "O 157 (InGaZn) 3.53 4.57 4.57 4.30 4.71 0.86", "O 143 (Ga2Zn) 3.57 3.91 4.21 3.81 4.44 0.42", "Ga 43 (4 O) 3.61 16.4 17.9 17.9 18.7 0.48", "O 83 (InGaZn) 3.62 3.36 3.43 3.20 3.53 0.65", "O 104 (In2Zn3, was In2Zn2) 3.75 3.04 2.43 2.29 2.53 0.50", "Zn 63 (4 O) 3.83 -26.3 -25.0 -25.2 -26.0 0.41", "Ga 24 (4 O) 3.99 11.8 14.8 14.7 15.2 0.62"]}, "run_times": ["r²SCAN ground state, with core levels and field gradients, in VASP, 2 runs (168 to 169 atoms): 425 to 847 s each on 16 vCPUs (AMD EPYC, Intel Xeon).", "LAK ground state, with core levels and field gradients, in VASP (169 atoms): 712 s on 16 vCPUs (AMD EPYC).", "HSE06 ground state, with core levels and field gradients, in VASP (169 atoms): 2,945 s on 16 vCPUs (AMD EPYC)."]}